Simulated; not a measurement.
{"molecule": "Se(SiMe3)F", "what": "The cross section and rate for the ionisation of fluoro(trimethylsilyl)selenium by electrons, with its polarisability, in the gas", "formula": "C3H9FSeSi", "ligands": {"SiMe3": "trimethylsilyl"}, "about": "Each species is calculated as one molecule in vacuum, in its lowest form found. Molecules are chosen to fill series, and some have never been made.", "series": ["The ions of SeFX, in the gas", "The ions of Se(SiMe3)X, in the gas", "The ions of Se(SiMe3)₂₋ₙFₙ, in the gas"], "method": {"structure": "The lowest form found of the neutral, a singlet, from starts that the learned potential OrbMol-v2 proposed. It was relaxed in ωB97X-D3(BJ), in PySCF.", "cross_section": "The binary-encounter-Bethe (BEB) model of Kim and Rudd (Phys. Rev. A 50, 3954), a formula with no fitted constant, on the binding and kinetic energies of Hartree–Fock orbitals from PySCF 2.15.1. Those are in def2-TZVP. The level with the largest share (95%) of the orbital that ωB97X-D3(BJ)'s ion lacks is moved to ωB97M-V's vertical ionisation energy, as is any that lies above that, and the others keep Hartree–Fock's energies, which are often too deep. The rates depend strongly on those levels, so they're rougher than the peak. It's the total over all the ions that a collision gives, but leaves out excitation followed by autoionisation. Orbitals of like energies are listed together. Atoms beyond Ne have that basis uncontracted, and SBKJC core potentials, after Huo and Kim (Chem. Phys. Lett. 319, 576). Ionisation from those cores is left out.", "on_G₀W₀'s_levels": "The same sum, on ωB97X-D3(BJ)'s orbitals in that basis, with their binding energies from PySCF's G₀W₀ (density-fitted, by analytic continuation), and with no level moved. Each estimates a band of the photoelectron spectrum, without spin–orbit coupling, though beyond about 20 eV a real band often breaks up into satellites. Levels that DFT puts deeper than 40 eV only keep DFT's energies, and are marked so. A level's make-up is Löwdin's, in the free atoms' orbitals.", "dipole_and_polarisability": "ωB97M-V without its VV10 term, in PySCF, with all electrons in x2c-TZVPPall and diffuse functions. The polarisability is the electronic part alone, from the dipole in small static fields."}, "checks_against_measurements": ["On 13 measured peak cross sections of main-group molecules (etchants, CO2 and halides of Si, Ga, Ge and Sn), BEB on Hartree–Fock's levels is off by a mean of 1.54 Å² (20.6%), and it misses the limits that were set beforehand (20% in values, 50% in their differences, and 85% of those with the right sign). Its mean signed error is -9.8%, and its largest is 3.71 Å². Its differences between related molecules are 38% off, and 10 of the 11 that are clearly not zero have the right sign. On those 13, BEB on G₀W₀'s levels is off by 22.7%, and misses the limits too. On 7 more (alcohols, oxides of nitrogen and C2H2), which are too few to judge, the two are off by 12.5% and 20.6%, or 16.1% and 19.5% with a rough value for SiMe4.", "The rates, and the cross sections away from the peak, aren't checked.", "On 240 measured photoelectron bands up to 20 eV, of 50 small closed-shell molecules with no metal (matched in order), G₀W₀ is off by a mean of 0.24 eV (1.6%) and at most 1.0 eV, which passes the limit of 3% that was set beforehand. On 58 measured first bands of closed shells, many with heavy atoms, G₀W₀ is off by a mean of 0.15 eV (1.3%) and at most 0.5 eV, which passes the limit of 3% that was set beforehand. Radicals' aren't checked.", "On 16 measured polarisabilities (of hydrides, halides, three metallocenes and OsO4), ωB97M-V is off by a mean of 0.31 Å³ (3.6%), which passes the limit of 6% that was set beforehand, as do its trends. It had no case like this one, so this counts as unchecked."], "vertical_ionisation_energy_eV": {"ωB97M-V": 8.8, "PBE0-D3(BJ)": 8.68, "r²SCAN-D4": 8.59, "B2GP-PLYP-D3(BJ)": 8.79, "CCSD(T)": 8.9}, "Hartree–Fock_orbitals_[binding_eV,kinetic_eV,electrons]": [[9.4, 22.2, 2, "moved to the ionisation energy"], [11.0, 24.8, 2], [12.4, 28.3, 4], [14.9, 26.6, 4], [15.2, 27.0, 2], [15.5, 33.0, 2], [15.7, 25.0, 4], [16.4, 37.6, 2], [17.2, 64.3, 2], [17.4, 78.9, 2], [18.1, 45.4, 2], [24.7, 25.5, 2], [25.5, 33.0, 4], [26.9, 26.6, 2], [42.1, 101.6, 2], [305.2, 435.9, 6], [714.7, 1013.5, 2]], "BEB_cross_section_Å²": {"10 eV": 0.27, "12 eV": 0.831, "15 eV": 2.2, "20 eV": 5.74, "30 eV": 11.0, "50 eV": 15.3, "70 eV": 16.2, "100 eV": 15.7, "200 eV": 12.4, "500 eV": 7.23, "1000 eV": 4.38}, "its_peak": {"eV": 73, "Å²": 16.2}, "BEB_rate_coefficient_for_Maxwellian_electrons_m³_per_s": {"kT = 2 eV": {"value": 4.6e-16, "with_the_methods'_highest_and_lowest_ionisation_energies": [4.4e-16, 5.1e-16]}, "kT = 3 eV": {"value": 3.4e-15, "with_the_methods'_highest_and_lowest_ionisation_energies": [3.3e-15, 3.6e-15]}, "kT = 5 eV": {"value": 2.1e-14, "with_the_methods'_highest_and_lowest_ionisation_energies": [2.1e-14, 2.2e-14]}, "kT = 10 eV": {"value": 1.1e-13, "with_the_methods'_highest_and_lowest_ionisation_energies": [1.1e-13, 1.1e-13]}}, "on_G₀W₀'s_levels": {"G₀W₀_levels_[binding_eV,kinetic_eV,electrons,make-up]": [[8.9, 26.1, 2, "83% Se 4p"], [10.4, 30.0, 2, "55% Se 4p"], [11.6, 29.4, 4, "66% C 2p"], [13.9, 27.9, 2, "58% C 2p, 38% H 1s"], [14.2, 33.6, 2, "52% C 2p, 33% H 1s"], [14.3, 42.4, 4, "41% C 2p, 28% F 2p"], [14.8, 30.5, 4, "50% C 2p, 28% H 1s"], [14.8, 60.8, 2, "63% F 2p"], [15.1, 51.1, 2, "48% F 2p, 21% C 2p"], [15.2, 36.7, 2, "38% C 2p, 23% F 2p"], [16.4, 30.5, 2, "35% C 2p"], [21.7, 26.9, 2, "57% Se 4s"], [22.5, 33.9, 4, "52% C 2s, 37% H 1s"], [23.5, 25.6, 2, "39% C 2s, 26% H 1s"], [35.8, 100.7, 2, "88% F 2s"], [279.3, 435.5, 6, "99% C 1s", "DFT's"], [673.1, 1012.9, 2, "100% F 1s", "DFT's"]], "BEB_cross_section_Å²": {"10 eV": 0.211, "12 eV": 0.888, "15 eV": 2.55, "20 eV": 6.68, "30 eV": 12.5, "50 eV": 17.0, "70 eV": 17.9, "100 eV": 17.3, "200 eV": 13.6, "500 eV": 7.93, "1000 eV": 4.79}, "its_peak": {"eV": 72, "Å²": 17.9}, "BEB_rate_coefficient_for_Maxwellian_electrons_m³_per_s": {"kT = 2 eV": 4.9e-16, "kT = 3 eV": 3.8e-15, "kT = 5 eV": 2.4e-14, "kT = 10 eV": 1.3e-13}, "agreement": "Its first level, at 8.93 eV, is 1% above ωB97M-V's vertical ionisation energy. Its peak is 11% above that on Hartree–Fock's levels, and its rate at kT = 3 eV is 12% above theirs."}, "in_ωB97M-V": {"dipole_moment_D": 3.14, "mean_polarisability_Å³": 13.8}, "atoms_in_ωB97X-D3(BJ)_Å": "Se 0.000 0.000 0.000; C 1.486 1.766 2.467; Si 0.539 0.181 2.224; C 1.581 -1.336 2.541; C -1.040 0.186 3.211; H 0.896 2.620 2.099; H 2.438 1.747 1.916; H 1.701 1.933 3.535; H 2.488 -1.342 1.916; H 1.017 -2.262 2.349; H 1.899 -1.349 3.596; H -0.831 0.350 4.281; H -1.701 0.994 2.863; H -1.578 -0.767 3.101; F -0.911 1.530 -0.037", "run_times": ["ωB97X-D3(BJ) relaxations of a neutral species, with its vibrations, and its single points in four functionals and with spin–orbit coupling, and its ions at that structure, its Hartree–Fock orbitals and its dipole in small fields, in PySCF (15 atoms): 738 s on 8 vCPUs (AMD EPYC).", "ωB97X-D3(BJ) single points of a neutral and its cation, with the neutral's Hartree–Fock orbitals and G0W0 levels, in PySCF (15 atoms): 140 s on 4 vCPUs (AMD EPYC)."]}